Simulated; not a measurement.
{"formula": "Nd3Ti3O8Se2", "space_group": "P2_1/m", "property": "band gap", "method": {"name": "HSE06, without phonons or spin–orbit coupling", "program": "our DFT code", "known_error": "In our tests on seven magnetic oxides of Ti or V, HSE06's gap was 0.9 to 2.2 eV wider than the measured one."}, "notes": ["Whether the gap is direct is judged in the zone of the magnetic cell, which is twice as large as the crystal's primitive cell and folds its bands.", "Real 4f levels can lie within the gap, and absorb light below it.", "HSE06 can hold up moments and open a false gap in a compound that is really a metal, as many with one d electron or a mixed valence are.", "The remaining notes are on the crystal's structure and ground state.", "Nd is calculated as trivalent, with its 4f electrons held in the core, so their moment and levels are left out. Its PAW file is pslibrary's, regenerated with an added f projector that was set by agreement with VASP.", "r²SCAN+U can choose the wrong magnetic order, or give one to a crystal that really has none.", "A U can give moments to a compound with one d electron that really has none, as it does the metal SrVO₃, and VO₂, whose ions really pair."], "values": {"band_gap_eV": 1.69, "gap_type": "indirect, but nearly direct", "least_direct_gap_eV": 1.71, "sizes_of_the_largest_moments_within_atomic_spheres_μB": {"Ti": 0.64}}, "structure": {"cell": {"a": 9.844, "b": 3.933, "c": 13.678, "beta": 111.51}, "sites": [["Nd", "2e", 0.1112, 0.25, 0.1627], ["Nd", "2e", 0.1815, 0.25, 0.5904], ["Nd", "2e", 0.3292, 0.25, 0.9166], ["Ti", "2e", 0.451, 0.25, 0.4046], ["Ti", "2e", 0.5484, 0.25, 0.2291], ["Ti", "2e", 0.7859, 0.25, 0.5996], ["O", "2e", 0.2503, 0.25, 0.4246], ["O", "2e", 0.3764, 0.25, 0.2487], ["O", "2e", 0.4049, 0.25, 0.7656], ["O", "2e", 0.5272, 0.25, 0.0844], ["O", "2e", 0.5716, 0.25, 0.5655], ["O", "2e", 0.6423, 0.25, 0.3838], ["O", "2e", 0.859, 0.25, 0.7402], ["O", "2e", 0.9152, 0.25, 0.5303], ["Se", "2e", 0.8201, 0.25, 0.9811], ["Se", "2e", 0.8652, 0.25, 0.2531]], "relaxed_in": "r²SCAN+U (U = 1.4 eV on Ti)", "starting_structure": "a calculated one from the Materials Project"}, "ground_state": {"method": "r²SCAN+U", "program": "our DFT code", "energy_above_hull_meV_per_atom": 0, "band_gap_eV": 0.98, "magnetic_order_without_4f_moments": "antiferromagnetic"}, "run_times": {"this_property": ["Our DFT code, HSE06 single point with band energies (64 atoms, 6 k-points, bands at 2 k-points, spin-polarised): 34 min on 32 vCPUs (Intel Xeon)."]}}